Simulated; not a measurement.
{"formula": "MgZn3Te4", "space_group": "I-42m", "property": "large polarons", "method": {"name": "r²SCAN+rVV10, by Fröhlich's model and Feynman's solution of it, from the band masses, the Born charges and the vibrations at Γ, with the response to a field in r²SCAN", "program": "dft", "known_error": "In our tests on six simple semiconductors and halides, the electrons' coupling lay within 20% of the value that follows from measurements in five (listed by Devreese, arXiv:cond-mat/0004497) and was half of it in CuCl (whose measured phonon we took from memory), and holes, edges of d or f bands and compounds of Pb, Bi or Po weren't tested."}, "notes": ["Spin–orbit coupling is left out. Where an edge is made of the levels of Te, other than s levels, it can change that carrier's mass severalfold, and the other values change with the mass.", "Masses are in electron masses, at the polar phonons' energy from each band edge, and α is the Fröhlich coupling. The model leaves out short-range forces, which can trap a carrier whatever its α.", "The remaining notes are on the crystal's structure and ground state.", "The gap in r²SCAN+rVV10 is typically 20 to 30% too narrow, by our tests.", "With spin–orbit coupling a gap in r²SCAN+rVV10 is usually too narrow, so it needn't be nearer the real one than the gap without."], "structure": {"cell": {"a": 6.179, "c": 12.318}, "sites": [["Mg", "2a", 0, 0, 0], ["Zn", "2b", 0, 0, 0.5], ["Zn", "4d", 0, 0.5, 0.25], ["Te", "8i", 0.2409, 0.2409, 0.3713]], "relaxed_in": "r²SCAN+rVV10", "starting_structure": "a calculated one from the Alexandria database"}, "values": {"electron_frohlich_coupling": 0.319, "electron_polaron_binding_meV": 8.8, "electron_polaron_mass_m_e": 0.15, "hole_frohlich_coupling": 0.662, "hole_polaron_binding_meV": 18, "hole_polaron_mass_m_e": 0.65, "mean_longitudinal_polar_phonon_meV": 27}, "ground_state": {"method": "r²SCAN+rVV10", "program": "dft", "energy_above_hull_meV_per_atom": 14, "magnetic_order": "none"}, "notes_on_the_results": {"notes": ["ε∞ is 6.99 and ε₀ is 9.50, and 1/ε∞ − 1/ε₀, as a mean over directions, is 0.0378. The longitudinal polar modes that screen most lie between 24 and 34 meV.", "Electrons, at Γ: the conductivity mass is 0.14, and α uses ⟨√m⟩² = 0.14. Summed over the polar modes, α is 0.32, and with a mean phonon of 27 meV the length √(ħ/2mω) is 31.4 Å. The polaron is bound by 8.8 meV, and its mass is 0.15.", "Holes, at Γ: the conductivity mass is 0.58, and α uses ⟨√m⟩² = 0.61, over 3 bands. Summed over the polar modes, α is 0.66, and with a mean phonon of 27 meV the length √(ħ/2mω) is 15.1 Å. The polaron is bound by 18.3 meV, and its mass is 0.65. By direction and band, the masses run from about 0.11 to 3.0 or more, so one mass stands for them only roughly.", "Each band within 0.12 eV of an edge is calculated out to 0.4 Å⁻¹ from it, and interpolated smoothly between the calculated directions. The conductivity mass is from the carriers' mean squared speed in those bands, by Boltzmann's weights. Their kT is set to two fifths of the phonons' energy, so that a parabolic band's current would be carried at that energy.", "For the coupling and the range of masses, a band is taken as a parabola in each direction, which understates α and the polaron's mass where it flattens further out. Where it doesn't reach the phonons' energy, the parabola is fitted where it comes nearest to that, and is rough. In the coupling, a split-off band counts by its Boltzmann factor at 300 K, or is left out if it's over 0.04 eV away and flat in some direction. A polaron's mass is the conductivity mass times the factor that Feynman's whole solution gives for the ellipsoid that best fits its band."]}, "run_times": {"this_property": ["r²SCAN+rVV10 finite-difference Γ-point phonons with their ground state (8 atoms, 75 k-points): 35 s on 16 vCPUs (AMD EPYC).", "r²SCAN DFPT permittivity and Born charges with their ground state (8 atoms, 75 k-points, 7×7×7 k-mesh for the density and further k-points of its own for the field's response): 39 s on 16 vCPUs (AMD EPYC).", "r²SCAN+rVV10 single point with band energies, 4 runs (8 atoms, 36 k-points): from 8 s (bands at 10 k-points) to 52 s (bands at 169 k-points) on 4 vCPUs, summing to 98 s.", "Together these used 26 vCPU-minutes."]}}